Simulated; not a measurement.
{"formula": "C16H10F4I2N6O2", "space_group": "P-1", "property": "refractive index and optical absorption", "method": {"name": "r²SCAN+rVV10 by independent particles, moved to HSE06's gap, without excitons, local fields, phonons or spin–orbit coupling", "program": "dft", "known_error": "In our tests on three crystals of molecules or rare-gas atoms the refractive index was 6 to 9% too high, partly because their relaxed cells are denser than the measured ones."}, "notes": ["Local fields, which are strong in a molecule or a molecular ion, would lower the index most along its bonds, and can halve the birefringence, though they hardly changed a carbonate's. If p, d or f levels of I form a band edge, spin–orbit coupling mixes them, which can brighten a weak or forbidden transition, though not one that parity forbids, and can shrink the spread between polarisations.", "The onsets rest on HSE06's gap, which is too narrow in such crystals, and leave out excitons, which lower a real edge and so take back much of that error, or reverse it. In our two tests, that gap lay 0.3 and 0.4 eV above the measured edge of absorption.", "The remaining notes are on the crystal's structure and ground state.", "In a crystal of molecules, the gap in r²SCAN+rVV10 was typically 35 to 45% narrower than by G₀W₀ in our tests."], "caution": "Some of these results are doubtful; see the notes after them.", "values": {"refractive_index_at_long_wavelengths": 1.82, "electronic_permittivity": 3.31, "refractive_index_at_589_nm": 1.87, "refractive_index_at_589_nm_by_polarisation": {"at 44° from a": 1.63, "at 28° from b": 1.87, "at 47° from a": 2.08}, "birefringence_at_long_wavelengths": 0.408, "birefringence_at_589_nm": 0.457, "abbe_number": 21, "onset_of_direct_absorption_at_1_per_μm_eV": 3.79, "onset_above_band_gap_eV": 0.26, "onset_of_direct_absorption_at_10_per_μm_eV": 4.59, "direct_absorption_at_589_nm_per_μm": 0, "efficiency_of_an_ideal_solar_cell_0.5_μm_thick_by_direct_absorption_percent": 0.4}, "structure": {"cell": {"a": 5.17, "b": 5.736, "c": 15.896, "alpha": 85.12, "beta": 91.2, "gamma": 77.69}, "sites": [["C", "2i", 0.0008, 0.4564, 0.4166], ["C", "2i", 0.0514, 0.8594, 0.8723], ["C", "2i", 0.1544, 0.0357, 0.8275], ["C", "2i", 0.1346, 0.6652, 0.5267], ["C", "2i", 0.138, 0.6233, 0.442], ["C", "2i", 0.1793, 0.0726, 0.0727], ["C", "2i", 0.3574, 0.57, 0.8193], ["C", "2i", 0.4603, 0.746, 0.7742], ["H", "2i", 0.0693, 0.2236, 0.8325], ["H", "2i", 0.1879, 0.4234, 0.0486], ["H", "2i", 0.4328, 0.2218, -0.0009], ["H", "2i", 0.4446, 0.3818, 0.8161], ["H", "2i", 0.3726, 0.303, 0.2656], ["O", "2i", 0.2699, 0.8584, 0.0628], ["N", "2i", 0.1512, 0.6261, 0.8676], ["N", "2i", 0.2746, 0.254, 0.0375], ["N", "2i", 0.359, 0.9783, 0.7777], ["I", "2i", 0.3476, 0.796, 0.3552], ["F", "2i", -0.0096, 0.4139, 0.3352], ["F", "2i", 0.2665, 0.8204, 0.5556]], "relaxed_in": "r²SCAN+rVV10", "starting_structure": "a measured one from the Crystallography Open Database"}, "ground_state": {"method": "r²SCAN+rVV10", "program": "dft", "energy_above_hull_meV_per_atom": 314, "magnetic_order": "none"}, "notes_on_the_results": {"notes": ["Every transition is moved up by 0.91 eV, which makes the least direct gap 3.68 eV, as in HSE06. The band gap in HSE06 is 3.54 eV, and without phonons nothing is absorbed between the two.", "The transition across r²SCAN+rVV10's least direct gap, at Γ, is weak: its Kane energy 2|p|²/m is 0.07 eV, as a mean over polarisations. The first transition at that point whose mean Kane energy is 1 eV or more lies 1.45 eV higher.", "Some polarisation reaches 1 per μm at 3.70 eV, and at 3.99 eV all of them do, a spread of 0.29 eV. The first polarisation lies at 53° from b and the last at 37° from a, 88° apart.", "Up to 11 eV, the mean ε₂, smoothed by 0.1 eV, has peaks of 5.2 at 5.3 eV, 2.1 at 6.9 eV, 3.4 at 7.9 eV and 3.4 at 9.3 eV.", "Spin–orbit coupling, which is left out, narrows the least direct gap by 0.06 eV, and may move the onsets by as much.", "The remaining notes are on the crystal's structure and ground state.", "Its volume ends 8% smaller and its cell's a ends 8% shorter than in the measured structure from which it began. The calculation leaves out thermal and zero-point expansion."]}, "run_times": {"this_property": ["HSE06 single point with band energies (40 atoms, 24 k-points, bands at 4 k-points): 56 s on 32 vCPUs (Intel Xeon).", "r²SCAN+rVV10 single point with independent-particle optics (40 atoms, 50 k-points, 195 bands, k·p interpolation between the k-points): 77 s on 16 vCPUs (Intel Xeon).", "r²SCAN+rVV10 single point with independent-particle optics (40 atoms, 50 k-points, 1 k-point for the optics, 59 empty bands): 65 s on 16 vCPUs (Intel Xeon).", "Together these used 68 vCPU-minutes."]}}